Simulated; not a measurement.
{"formula": "PdCu2", "space_group": "I4/mmm", "property": "orbital make-up of the electronic states", "method": {"name": "r²SCAN, with Löwdin's projections of the states", "program": "our DFT code", "known_error": "In our tests on 61 crystals, our DFT code and VASP agreed within 0.05 eV on a centre and 1 point on a share nine times in ten, but another choice of orbitals often changes a share by 10 to 60% of itself, and typically moves a centre by 0.1 eV, or by 0.3 for an early metal's d and 0.7 for a metal's p."}, "notes": ["Our DFT code projects the states on free atoms' orbitals, made orthogonal by Löwdin's method, and our own script averages over energy, so counts and shares are approximate.", "A shell's centre is the mean energy of the middle 80% of its filled states, over all its element's atoms, and its marks are the means around their 10% and 90% points. Its count includes its share of the bonds, so a formally empty shell has one too.", "Energies are from the Fermi level, and states are counted down to −12 eV. A shell may have gaps between its marks, so its centre is a mean and needn't be a level. Weight in a distant band can pull a mark far out, and the centre too.", "Densities of states are of both spins, and are converged to about 5%, except beside narrow peaks and in dips. Those at the Fermi level are averaged over about 0.1 eV, so beside a steep edge they take in its tail."], "caution": "Some of these results are doubtful; see the notes after them.", "structure": {"cell": {"a": 2.932, "c": 8.812}, "sites": [["Pd", "2a", 0, 0, 0], ["Cu", "4e", 0, 0, 0.324]], "relaxed_in": "r²SCAN", "starting_structure": "a calculated one, made by putting other elements into a structure from the Materials Project or the Crystallography Open Database and relaxing it with the learned potential PET-OMat"}, "values": {"filled_shells": {"Pd 4d": {"electrons_per_atom": 9.5, "centre_eV": -2.79, "lower_mark_eV": -4.8, "upper_mark_eV": -0.9}, "Cu 3d": {"electrons_per_atom": 9.8, "centre_eV": -2.53, "lower_mark_eV": -4.2, "upper_mark_eV": -1.2}}, "states_at_the_fermi_level_per_eV_per_atom": 0.26, "mean_states_per_eV_per_atom_in_ranges_from_the_fermi_level": {"−1.5 to 0 eV": 1.33, "−0.3 to 0 eV": 0.27, "0 to 0.3 eV": 0.26, "0 to 1.5 eV": 0.28}, "shares_at_the_fermi_level_percent": {"Pd 4d": 27, "Cu 3d": 25, "the rest": 48}, "states_at_the_fermi_level_per_eV_per_atom_of_its_element": {"Pd 4d": 0.21, "Cu 3d": 0.099}}, "ground_state": {"method": "r²SCAN", "program": "our DFT code", "energy_above_hull_meV_per_atom": 14, "magnetic_order": "none"}, "notes_on_the_results": {"notes": ["Within 1.5 eV of the Fermi level the density of states, per eV and atom and averaged over about 0.1 eV, is highest (2.68) at −1.25 eV. It stays above half of that from −2.43 to −0.73 eV, which reaches beyond those 1.5 eV. Within 1.5 eV of the Fermi level it is lowest (0.25) at +0.55 eV.", "The rest of the states lies in shells that aren't named, such as most elements' outer s, or in no orbital, as between the atoms. At the Fermi level it is so large that the named shells are a poor description. Most metals' empty p shells aren't projected on, so their neighbours' counts and shares take in part of that weight.", "The remaining notes are on the crystal's structure and ground state.", "Another structure of this formula, one from Alexandria in space group C2/m, lies 8 meV per atom below the crystal."]}, "run_times": {"this_property": ["Our DFT code, r²SCAN single point with density of states (3 atoms, 13×13×13 k-mesh, 24×24×24 k-mesh for the density of states): 16 s on 4 vCPUs (AMD EPYC)."]}}